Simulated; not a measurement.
{"series": "A metal's adatom takes a ligand from the terrace and desorbs (the metal and its face: W on W(110); the atoms of that element that it already has: 1; its other ligands, which are O atoms: 2; the atoms of that element on the cell's terrace: 4)", "what_changes": "the element that it takes", "about": "These values are gathered from the members' own records, and the series may have further members that aren't given here. A pair of members is compared in the methods that have both. The methods disagree on it if two put it in opposite orders, each by more than any stated margin, and it's otherwise too close to tell if one is within that margin. Signs are counted likewise. A percentage is null where the mean size is within the margin. Agreement between methods doesn't show that they're right.", "quantities": [{"quantity": "the barrier to the ligand's uptake, from the lowest earlier minimum, in eV", "methods_and_checks": ["Plane-wave PAW DFT on slabs in the DFT code, with no zero-point terms. A learned potential proposed the structures, r²SCAN+rVV10 converged them, and any other method is a single point on those. This sort of step hasn't been checked against measurements. In a related check of 14 measured bonds of H, O, Cl and I atoms to metals, r²SCAN+rVV10 overbound by a mean 12% (28% in the four with a halogen), where RPBE erred by 5%. RPBE has no dispersion term, so can put a state that dispersion binds, as it does a large adsorbed molecule, far too high. The methods' agreement is therefore also counted without it. Each member's path starts from just one arrangement. So a difference of several tenths of an eV, or as much as a barrier itself, may only reflect the side from which the ligand comes, or a missed path."], "members": [{"member": "F", "note": "It counts from a form of the surface 0.14 eV below the prepared one. The barrier's saddle is that of the approach across the terrace, with the new bond's atoms still 3.3 Å apart.", "r²SCAN+rVV10": 0.54, "rev-vdW-DF2": 0.43}, {"member": "Cl", "note": "Its own record lists a doubt. Its saddle is very loose, or another motion's. At the barrier's saddle another adsorbed Cl moves most. The new bond forms over another saddle than the barrier's, which r²SCAN+rVV10 puts at +0.57 eV from the surface before the step.", "r²SCAN+rVV10": 0.64, "rev-vdW-DF2": 0.55}]}, {"quantity": "the reaction energy of the ligand's uptake, to the lowest adsorbed product found, in eV", "methods_and_checks": ["Plane-wave PAW DFT on slabs in the DFT code, with no zero-point terms. A learned potential proposed the structures, r²SCAN+rVV10 converged them, and any other method is a single point on those. This sort of step hasn't been checked against measurements. In a related check of 14 measured bonds of H, O, Cl and I atoms to metals, r²SCAN+rVV10 overbound by a mean 12% (28% in the four with a halogen), where RPBE erred by 5%. RPBE has no dispersion term, so can put a state that dispersion binds, as it does a large adsorbed molecule, far too high. The methods' agreement is therefore also counted without it."], "members": [{"member": "F", "note": "It counts from a form of the surface 0.14 eV below the prepared one.", "r²SCAN+rVV10": 0.23, "RPBE": 0.01}, {"member": "Cl", "note": "Its own record lists a doubt.", "r²SCAN+rVV10": 0.5, "rev-vdW-DF2": 0.34}]}, {"quantity": "the desorption energy of the lowest adsorbed product found, in eV", "methods_and_checks": ["Plane-wave PAW DFT on slabs in the DFT code, with no zero-point terms. A learned potential proposed the structures, r²SCAN+rVV10 converged them, and any other method is a single point on those. This sort of step hasn't been checked against measurements. In a related check of 14 measured bonds of H, O, Cl and I atoms to metals, r²SCAN+rVV10 overbound by a mean 12% (28% in the four with a halogen), where RPBE erred by 5%. RPBE has no dispersion term, so can put a state that dispersion binds, as it does a large adsorbed molecule, far too high. The methods' agreement is therefore also counted without it."], "members": [{"member": "F", "r²SCAN+rVV10": 4.4, "rev-vdW-DF2": 3.8, "RPBE": 2.32}, {"member": "Cl", "note": "Its own record lists a doubt.", "r²SCAN+rVV10": 4.79, "rev-vdW-DF2": 4.34, "RPBE": 2.71}], "agreement": {"margin": 0.03, "all methods but RPBE": {"on_each_member's_sign": {"agree": 2, "disagree": 0}, "on_each_pair's_order": {"agree": 1, "disagree": 0}}, "all methods": {"on_each_member's_sign": {"agree": 2, "disagree": 0}, "on_each_pair's_order": {"agree": 1, "disagree": 0}}, "rev-vdW-DF2 against r²SCAN+rVV10": {"on_each_member's_sign": {"agree": 2, "disagree": 0}, "on_each_pair's_order": {"agree": 1, "disagree": 0}, "mean_difference": -0.525, "mean_absolute_difference_as_percent_of_the_mean_size": 11.4, "mean_absolute_difference_in_changes_between_members_as_percent_of_their_mean_size": 38.5}, "RPBE against r²SCAN+rVV10": {"on_each_member's_sign": {"agree": 2, "disagree": 0}, "on_each_pair's_order": {"agree": 1, "disagree": 0}, "mean_difference": -2.08, "mean_absolute_difference_as_percent_of_the_mean_size": 45.3, "mean_absolute_difference_in_changes_between_members_as_percent_of_their_mean_size": 0.0}}}, {"quantity": "the reaction energy, to the product in the gas, in eV", "methods_and_checks": ["Plane-wave PAW DFT on slabs in the DFT code, with no zero-point terms. A learned potential proposed the structures, r²SCAN+rVV10 converged them, and any other method is a single point on those. This sort of step hasn't been checked against measurements. In a related check of 14 measured bonds of H, O, Cl and I atoms to metals, r²SCAN+rVV10 overbound by a mean 12% (28% in the four with a halogen), where RPBE erred by 5%. RPBE has no dispersion term, so can put a state that dispersion binds, as it does a large adsorbed molecule, far too high. The methods' agreement is therefore also counted without it."], "members": [{"member": "F", "note": "It counts from a form of the surface 0.14 eV below the prepared one.", "r²SCAN+rVV10": 4.63, "rev-vdW-DF2": 3.95, "RPBE": 2.33}, {"member": "Cl", "note": "Its own record lists a doubt.", "r²SCAN+rVV10": 5.29, "rev-vdW-DF2": 4.68, "RPBE": 2.88}], "agreement": {"margin": 0.03, "all methods but RPBE": {"on_each_member's_sign": {"agree": 2, "disagree": 0}, "on_each_pair's_order": {"agree": 1, "disagree": 0}}, "all methods": {"on_each_member's_sign": {"agree": 2, "disagree": 0}, "on_each_pair's_order": {"agree": 1, "disagree": 0}}, "rev-vdW-DF2 against r²SCAN+rVV10": {"on_each_member's_sign": {"agree": 2, "disagree": 0}, "on_each_pair's_order": {"agree": 1, "disagree": 0}, "mean_difference": -0.645, "mean_absolute_difference_as_percent_of_the_mean_size": 13.0, "mean_absolute_difference_in_changes_between_members_as_percent_of_their_mean_size": 10.6}, "RPBE against r²SCAN+rVV10": {"on_each_member's_sign": {"agree": 2, "disagree": 0}, "on_each_pair's_order": {"agree": 1, "disagree": 0}, "mean_difference": -2.35, "mean_absolute_difference_as_percent_of_the_mean_size": 47.5, "mean_absolute_difference_in_changes_between_members_as_percent_of_their_mean_size": 16.7}}}]}